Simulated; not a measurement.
{"formula": "C18H10N2SSe", "space_group": "Pmn2_1", "property": "electric field gradients and quadrupole couplings", "method": {"name": "r²SCAN+rVV10", "program": "dft", "known_error": "In our tests on 74 crystals, 83 quadrupole couplings of various elements lay typically 10% from the measured ones, and within 25% four times in five, though small ones can be far off."}, "notes": ["The gradients are for atoms at rest. Vzz is the tensor's principal value of largest size. A coupling is the size of eQVzz/h, for the isotope's tabulated quadrupole moment Q (Stone, IAEA, INDC(NDS)-0833, 2021). A site's number counts its element's sites in the structure's order.", "Our tests had no ²H, and no ¹⁴N in a molecule. Where water or a CH₃, NH₃ or NH₄ group turns, a measured coupling is an average, and can be far smaller.", "The remaining notes are on the crystal's structure and ground state.", "In a crystal of molecules, the gap in r²SCAN+rVV10 was typically 35 to 45% narrower than by G₀W₀ in our tests."], "caution": "Some of these results are doubtful; see the notes after them.", "structure": {"cell": {"a": 23.754, "b": 7.103, "c": 3.97}, "sites": [["C", "4b", 0.0576, 0.0174, 0], ["C", "4b", 0.0605, 0.8343, 0.113], ["C", "4b", 0.1042, 0.1378, 0.0527], ["C", "4b", 0.1097, 0.773, 0.2826], ["C", "4b", 0.1172, 0.59, 0.4157], ["C", "4b", 0.155, 0.9052, 0.3097], ["C", "4b", 0.1675, 0.5384, 0.5607], ["C", "4b", 0.2058, 0.8476, 0.4613], ["C", "4b", 0.2122, 0.6681, 0.5823], ["H", "4b", 0.0825, 0.491, 0.4037], ["H", "4b", 0.1014, 0.2827, 0.9654], ["H", "4b", 0.1731, 0.3966, 0.6564], ["H", "4b", 0.2398, 0.9486, 0.4786], ["H", "4b", 0.2518, 0.6271, 0.6958], ["N", "4b", 0.1515, 0.0852, 0.1947], ["Se", "2a", 0, 0.6633, 1.0326], ["S", "2a", 0, 0.1101, 0.7782]], "relaxed_in": "r²SCAN+rVV10", "starting_structure": "a measured one from the Crystallography Open Database"}, "values": {"sites": {"C1": {"Vzz_1e21_V_per_m2": -2.09, "asymmetry": 0.18}, "C2": {"Vzz_1e21_V_per_m2": -2.48, "asymmetry": 0.28}, "C3": {"Vzz_1e21_V_per_m2": 2.71, "asymmetry": 0.41}, "C4": {"Vzz_1e21_V_per_m2": 2.38, "asymmetry": 0.35}, "C5": {"Vzz_1e21_V_per_m2": 2.52, "asymmetry": 0.38}, "C6": {"Vzz_1e21_V_per_m2": 2.35, "asymmetry": 0.9}, "C7": {"Vzz_1e21_V_per_m2": 3.22, "asymmetry": 0.07}, "C8": {"Vzz_1e21_V_per_m2": 3.14, "asymmetry": 0.27}, "C9": {"Vzz_1e21_V_per_m2": 3.3, "asymmetry": 0.14}, "H1": {"Vzz_1e21_V_per_m2": 2.85, "asymmetry": 0.07, "isotope": "2H", "quadrupole_coupling_size_MHz": 0.197, "highest_NQR_line_MHz": 0.151}, "H2": {"Vzz_1e21_V_per_m2": 2.77, "asymmetry": 0.07, "isotope": "2H", "quadrupole_coupling_size_MHz": 0.191, "highest_NQR_line_MHz": 0.147}, "H3": {"Vzz_1e21_V_per_m2": 2.83, "asymmetry": 0.07, "isotope": "2H", "quadrupole_coupling_size_MHz": 0.196, "highest_NQR_line_MHz": 0.15}, "H4": {"Vzz_1e21_V_per_m2": 2.88, "asymmetry": 0.04, "isotope": "2H", "quadrupole_coupling_size_MHz": 0.199, "highest_NQR_line_MHz": 0.151}, "H5": {"Vzz_1e21_V_per_m2": 2.86, "asymmetry": 0.04, "isotope": "2H", "quadrupole_coupling_size_MHz": 0.197, "highest_NQR_line_MHz": 0.15}, "N": {"Vzz_1e21_V_per_m2": -9.36, "asymmetry": 0.28, "Vzz_axis": "at 56° to its shortest bond (to C)", "isotope": "14N", "quadrupole_coupling_size_MHz": 4.63, "highest_NQR_line_MHz": 3.79}, "Se": {"Vzz_1e21_V_per_m2": -54.7, "asymmetry": 0.55}, "S": {"Vzz_1e21_V_per_m2": -23.8, "asymmetry": 0.73, "isotope": "33S", "quadrupole_coupling_size_MHz": 40.0, "highest_NQR_line_MHz": 21.7}}}, "ground_state": {"method": "r²SCAN+rVV10", "program": "dft", "energy_above_hull_meV_per_atom": 242, "magnetic_order": "none"}, "notes_on_the_results": {"notes": ["By Löwdin's projections, N's p orbital along the axis of Vzz holds 1.61 electrons, and the two across it 1.14 each on average. These counts move charge from anions to cations, so they compare only between sites with like neighbours, and to about 0.03 electron. In our tests such counts followed large changes of a gradient, but not always those of about 10%.", "Where the asymmetry is near 1, Vzz's sign and axis say little.", "The remaining notes are on the crystal's structure and ground state.", "Its volume ends 6% smaller than in the measured structure from which it began. The calculation leaves out thermal and zero-point expansion."]}, "run_times": {"this_property": ["r²SCAN+rVV10 single point with electric field gradients (64 atoms, 56 k-points): 41 s on 16 vCPUs (Intel Xeon).", "r²SCAN+rVV10 single point (64 atoms, 56 k-points): 35 s on 16 vCPUs (AMD EPYC).", "Together these used 20 vCPU-minutes."]}}